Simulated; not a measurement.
{"formula": "Mg2CdZnO4", "space_group": "I-42m", "property": "point defect", "of": {"defect": "F on O's site"}, "method": {"name": "HSE06 supercell at one k-point, with the atoms held where r²SCAN left them after a search in PBEsol, and corrected for its size", "program": "VASP 6.6.1, with our DFT code for the band gap and the permittivities, and pydefect 0.10.1 for the correction"}, "notes": ["Charges from +1 to −1 were calculated, in a supercell of 80 atoms whose images lie 10.4 Å apart. There, at one mean-value k-point, away from Γ, VASP relaxed eleven defect structures with PBEsol, and then, with r²SCAN, the best at each charge that the defect held. A relaxation stops, often at its first step in the second functional, once it is predicted to gain under 4 meV more in the first or 8 meV in the second, and that gain is counted. One that runs out of steps may have up to 50 meV left. The size correction (after Kumagai and Oba) uses a static permittivity of 7.2 to 7.5 by axis.", "Only the nearest neighbours are listed, so longer bonds may be left out.", "The remaining notes are on the crystal's structure and ground state.", "The gap of an oxide of Zn, Cd, In or tetravalent Sn in r²SCAN is often half the real one."], "caution": "Some of these results are doubtful; see the notes after them.", "structure": {"cell": {"a": 4.707, "c": 9.241}, "sites": [["Mg", "4d", 0, 0.5, 0.25], ["Cd", "2a", 0, 0, 0], ["Zn", "2b", 0, 0, 0.5], ["O", "8i", 0.2304, 0.2304, 0.3649]], "relaxed_in": "r²SCAN", "starting_structure": "a calculated one from the Alexandria database"}, "values": {"host_band_gap_eV": 2.99, "stable_charges": [1, 0], "transition_levels": [{"charges": "+1/0", "above_valence_band_eV": 2.92, "below_conduction_band_eV": 0.07, "kind": "shallow donor"}]}, "ground_state": {"method": "r²SCAN", "program": "our DFT code", "energy_above_hull_meV_per_atom": 99, "magnetic_order": "none"}, "notes_on_the_results": {"notes": ["VASP then ran HSE06 on two of the defect's structures and on the perfect cell, with the atoms held. Those are the states that were stable in r²SCAN or might become so, and the hybrid hasn't tested any other charge. The valence-band top is the perfect cell's highest level, moved by r²SCAN's step from its k-point to the true top, and the gap of 3.0 eV is HSE06's by our DFT code.", "As the Fermi level rises through the gap, the defect's charge goes from +1 to 0. (+1/0) is shallow: no deeper state of its electron was found, and a hydrogen-like model with a calculated band mass of 0.28 free-electron masses binds it by roughly 0.071 eV. No negative state was found to be stable in the gap.", "Counting from the valence-band top, the study from r²SCAN's energies, in the same gap, has (+1/0) shallow, about 0.071 eV from the conduction-band bottom by a hydrogen-like model.", "At a charge of +1, it has 2 Mg at 2.03 Å, 1 Zn at 2.30 Å and 1 Cd at 2.44 Å, where O had 2 Mg at 1.98 Å, 1 Zn at 1.98 Å and 1 Cd at 2.19 Å.", "In HSE06 some of the charge is in a band at a charge of 0, so that state is left out.", "At a charge of −1 the extra electrons spread widely from each of the search's usual starting structures that settled in PBEsol, whose conduction band lies too low. So four distorted starting structures were relaxed again at a k-point where that band lies 1.02 eV higher. The lowest structure that kept those electrons localised was relaxed in r²SCAN at the usual k-point, and kept them there too.", "These further numbers aren't settled. A state at a charge of 0 isn't counted, since some of the charge is in a band. If it is counted, then by HSE06's own states, at +1 and 0, (+1/0) lies 0.19 eV inside the conduction band. The energy of so spread an electron depends on the cell. At its one k-point, the perfect crystal's lowest empty level lies 0.63 eV above the conduction-band bottom, and the electron gains up to 0.13 eV by exchange with itself.", "A shallow level's depth isn't the hybrid's own, since the model takes its mass and permittivity from the study in r²SCAN. HSE06 often makes so wide a gap too narrow, by a few tenths of an eV or, in the widest, by over 2 eV, so levels may lie further from one edge or both than is given, and one just inside the true gap may be missed."], "on_the_method": {"known_error": "Twenty donors' levels were 0.13 eV from measured ones on average, but the eight deeper than 0.1 eV were 0.3 off and the worst 1.2."}}, "run_times": {"this_property": ["Our DFT code, r²SCAN single point (8 atoms, 5×5×5 k-mesh): 4 s on 4 vCPUs (AMD EPYC 9R45).", "Our DFT code, HSE06 single point with band energies (8 atoms, 5×5×5 k-mesh, bands at 1 k-point): 26 s on 16 vCPUs (Intel Xeon).", "Our DFT code, r²SCAN single point with band energies (8 atoms, 6×6×6 k-mesh, bands at 4 k-points): 7 s on 4 vCPUs (Intel Xeon).", "Our DFT code, r²SCAN DFPT Γ-point phonons, permittivity and Born charges with their ground state (8 atoms, 128 k-points, further k-points of its own for the field's response): 39 s on 4 vCPUs (AMD EPYC).", "pydefect, finite-size charge corrections, 12 runs: 2 to 3 s each on 4 vCPUs (AMD EPYC), summing to 26 s.", "Its runs, timed or not, include those on the perfect crystal, and the semilocal search for the defect's structures."]}}